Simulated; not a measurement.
{"formula": "NaLi2CuS2", "space_group": "Ibam", "property": "refractive index and optical absorption", "method": {"name": "r²SCAN by independent particles, moved to HSE06's gap, without excitons, local fields, phonons or spin–orbit coupling", "program": "dft", "known_error": "In our tests on 54 crystals with direct gaps over 1.2 eV, it missed the refractive index measured below the gap by 3% on average, while Abbe numbers were about a quarter too high, and absorption near the edge was often only half the measured."}, "notes": ["The onsets share the error of HSE06's gap. In our tests on 80 compounds of Cu or Ag, HSE06 missed the measured gap by 0.35 eV on average, and was usually too narrow.", "Coordinates of k are in the reciprocal axes of the conventional cell.", "The remaining notes are on the crystal's structure and ground state.", "r²SCAN puts Cu's and Ag's filled d levels too high, so such a compound's gap is typically 0.6 to 1.1 eV too narrow, and can close."], "structure": {"cell": {"a": 5.77, "b": 11.682, "c": 6.372}, "sites": [["Na", "4a", 0, 0, 0.25], ["Li", "8g", 0, 0.2619, 0.25], ["Cu", "4d", 0.5, 0, 0], ["S", "8j", 0.2446, 0.3587, 0]], "relaxed_in": "r²SCAN", "starting_structure": "a calculated one, made by putting other elements into a structure from the Materials Project or the Crystallography Open Database and relaxing it with the learned potential PET-OMat"}, "values": {"refractive_index_at_long_wavelengths": 2.04, "electronic_permittivity": 4.15, "refractive_index_at_589_nm": 2.12, "refractive_index_at_589_nm_by_polarisation": {"along a": 2.1, "along b": 2.14, "along c": 2.11}, "birefringence_at_long_wavelengths": 0.038, "birefringence_at_589_nm": 0.044, "abbe_number": 18, "onset_of_direct_absorption_at_1_per_μm_eV": 3.99, "onset_above_band_gap_eV": 0.51, "onset_of_direct_absorption_at_10_per_μm_eV": 4.4, "direct_absorption_at_589_nm_per_μm": 0, "efficiency_of_an_ideal_solar_cell_0.5_μm_thick_by_direct_absorption_percent": 0.2}, "ground_state": {"method": "r²SCAN", "program": "dft", "energy_above_hull_meV_per_atom": 44, "magnetic_order": "none"}, "notes_on_the_results": {"notes": ["Every transition is moved up by 0.91 eV, which makes the least direct gap 3.53 eV, as in HSE06. The band gap in HSE06 is 3.47 eV, and without phonons nothing is absorbed between the two.", "The transition across r²SCAN's least direct gap, at the zone-boundary point k = (0, 1, 0), is weak: its Kane energy 2|p|²/m is 0.13 eV, as a mean over polarisations (0.00 along a, 0.39 along b and 0.00 along c). The first transition at that point whose mean Kane energy is 1 eV or more lies 0.50 eV higher.", "Direct absorption that is under 1 per μm, but can still matter in a thick piece, begins at the least direct gap of 3.53 eV.", "Some polarisation reaches 1 per μm at 3.85 eV, and at 4.05 eV all of them do, a spread of 0.20 eV. By axis, it is first reached at 3.85 eV along a, 3.99 eV along b and 4.05 eV along c.", "Up to 11 eV, the mean ε₂, smoothed by 0.1 eV, has peaks of 6.8 at 5.2 eV, 5.6 at 7.2 eV and 5.1 at 9.4 eV."]}, "run_times": {"this_property": ["HSE06 single point with band energies (12 atoms, 48 k-points, bands at 4 k-points): 20 s on 16 vCPUs (Intel Xeon).", "r²SCAN single point with independent-particle optics (12 atoms, 75 k-points, 89 bands, k·p interpolation between the k-points): 58 s on 4 vCPUs (Intel Xeon).", "r²SCAN single point with independent-particle optics (12 atoms, 75 k-points, 1 k-point for the optics, 22 empty bands): 16 s on 4 vCPUs (Intel Xeon).", "Together these used 10 vCPU-minutes."]}}